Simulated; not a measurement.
{"formula": "TlEuS2", "space_group": "R-3m", "property": "vacancy", "of": {"defect": "Eu vacancy", "charge": 0}, "method": {"name": "r²SCAN+rVV10 supercell, relaxed in a fixed cell", "program": "dft", "known_error": "In 25 pure metals the vacancy's energy was 0.3 eV from the measured one on average and up to 1.1 eV off; no alloy or metallic compound was checked, and of magnetic compounds only two oxides, whose O vacancies were 0.3 and 0.9 eV too high."}, "notes": ["It is in an antiferromagnetic supercell of 56 atoms that repeats every 11.0 Å.", "Without a U, a semilocal functional misjudges the 4f shell of Eu. So a vacancy that changes the number of 4f electrons may be 1 eV or more off, and in an oxide one that adds to them is probably too cheap.", "In the compound the chemical potential of Eu is at most its element's, and wherever it is lower, the vacancy costs less by as much.", "The values leave out spin–orbit coupling.", "The remaining notes are on the crystal's structure and ground state.", "r²SCAN can make the volume of a compound of divalent Eu 5% too small. It also binds trivalent Eu too weakly, by about 0.6 eV for each Eu atom beyond its usual error, in our test against measurement."], "caution": "The crystal's structure or ground state is in some doubt; see the notes after the results.", "structure": {"cell": {"a": 4.145, "c": 21.399}, "sites": [["Tl", "3a", 0, 0, 0], ["Eu", "3b", 0, 0, 0.5], ["S", "6c", 0, 0, 0.2362]], "relaxed_in": "r²SCAN+rVV10", "starting_structure": "a calculated one from the Materials Project"}, "values": {"formation_energy_with_its_atom_put_in_its_element_eV": 6.94, "the_same_with_no_atom_moved_eV": 8.54, "element_as": "distorted bcc Eu (space group Cmme, antiferromagnetic in r²SCAN+rVV10)", "change_of_net_moment_muB": 6.3}, "ground_state": {"method": "r²SCAN+rVV10", "program": "dft", "energy_above_hull_meV_per_atom": 34, "magnetic_order": "antiferromagnetic"}, "notes_on_the_results": {"notes": ["Relaxing moves the nearest atoms: 6 S by between 1.86 Å inwards and 0.28 Å outwards. That counts only the distance from the site, and the whole move is up to 2.45 Å. The distances that shorten by 0.4 Å or more, to under 3.6 Å, are 1 S–S from 3.82 to 2.08 Å, 1 S–S from 4.15 to 2.09 Å, 1 Eu–S from 5.01 to 3.54 Å and 1 S–S from 3.82 to 3.37 Å.", "A learned potential (PET-OMat) gave DFT its first guess. It also pushed the atoms around this vacancy to look for other minima, and the lowest that it reached in that way led DFT to the form that counts. Such a search can miss a still lower one. Also relaxed: the same site from the undistorted crystal, 0.99 eV higher (its largest move is S's 0.29 Å). That comparison is only on the relaxation's coarser k-points.", "The remaining notes are on the crystal's structure and ground state.", "Its Eu has a moment of about 6 μB, which marks it as trivalent, or nearly so. The real trivalent ion has no moment in its ground state, since its orbital moment, which is left out here, cancels its spin. r²SCAN+rVV10 also puts its one empty majority-spin 4f level at or just above the Fermi level, which closes any real gap or makes it far too narrow.", "r²SCAN puts europium's filled 4f states too high, which often closes a gap. In that functional the crystal's electrons nearly fill whole bands, so the real one may well be a semiconductor.", "r²SCAN+rVV10 can choose the wrong magnetic order in a metal."]}, "run_times": {"this_property": ["The learned potential PET-OMat, relaxations of a supercell with a vacancy (55 atoms, 1 defect position): 48 s on 16 vCPUs (Intel Xeon).", "r²SCAN+rVV10 relaxation in a fixed cell, 3 runs (12 k-points, spin-polarised): from 77 s (55 atoms, 5 steps) to 2.3 min (55 atoms, 6 steps) on 16 vCPUs (AMD EPYC), summing to 5.6 min.", "r²SCAN+rVV10 single point, 3 runs (spin-polarised): from 9 s (8 atoms, 84 k-points) to 94 s (55 atoms, 12 k-points) on 16 vCPUs (AMD EPYC), summing to 3.1 min.", "r²SCAN+rVV10 single point (55 atoms, 120 k-points, spin-polarised): 5.5 min on 32 vCPUs (AMD EPYC).", "Together these used 5.5 vCPU-hours.", "Its runs, timed or not, include those on the perfect crystal, but not any shared ones behind its element's energy."]}}